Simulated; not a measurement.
{"formula": "Cs2Te3", "space_group": "Cmc2_1", "property": "point defect", "of": {"defect": "Te vacancy", "site": ["Te", "8b", 0.2495, 0.3326, 0.8516]}, "method": {"name": "HSE06 supercell at one k-point, with the atoms held where r²SCAN+rVV10 left them after a search in PBEsol, and corrected for its size", "program": "VASP 6.6.1, with our DFT code for the band gap and the permittivities, and pydefect 0.10.1 for the correction", "known_error": "Seven anion vacancies' levels were 0.5 eV from measured ones on average."}, "notes": ["Charges from +2 to −2 were calculated, in a supercell of 50 atoms whose images lie 12.1 Å apart. There, at one mean-value k-point, away from Γ, VASP relaxed eleven defect structures with PBEsol, and then, with r²SCAN+rVV10, the best at each charge that the defect held. A relaxation stops, often at its first step in the second functional, once it is predicted to gain under 4 meV more in the first or 8 meV in the second, and that gain is counted. One that runs out of steps may have up to 50 meV left. The size correction (after Kumagai and Oba) uses a static permittivity of 6.0 to 14.5 by axis. Of two sites it is on the one that is lowest at a charge of 0, by 1.00 eV in PBEsol. Its other charges were started only there, and on another site its levels may differ.", "The remaining notes are on the crystal's structure and ground state.", "Without spin–orbit coupling, a narrow gap in r²SCAN+rVV10 of a compound of Sb, Te, Hg or Tl can be too wide as well as too narrow."], "caution": "Some of these results are doubtful; see the notes after them.", "values": {"host_band_gap_eV": 1.16, "stable_charges": [2, 1, 0], "transition_levels": [{"charges": "+2/+1", "above_valence_band_eV": 0.28, "below_conduction_band_eV": 0.89}, {"charges": "+1/0", "above_valence_band_eV": 0.42, "below_conduction_band_eV": 0.75}]}, "structure": {"cell": {"a": 8.581, "b": 12.132, "c": 8.567}, "sites": [["Cs", "4a", 0, 0.0802, 0], ["Cs", "4a", 0, 0.4095, 0.2168], ["Te", "4a", 0, 0.2808, 0.6539], ["Te", "8b", 0.2495, 0.3326, 0.8516]], "relaxed_in": "r²SCAN+rVV10", "starting_structure": "a calculated one from the Materials Project"}, "ground_state": {"method": "r²SCAN+rVV10", "program": "our DFT code", "energy_above_hull_meV_per_atom": 0, "magnetic_order": "none"}, "notes_on_the_results": {"notes": ["VASP then ran HSE06 on four of the defect's structures and on the perfect cell, with the atoms held. Those are the states that were stable in r²SCAN or might become so, and the hybrid hasn't tested any other charge. The valence-band top is the perfect cell's highest level, moved by r²SCAN's step from its k-point to the true top, and the gap of 1.2 eV is HSE06's by our DFT code. These values leave out spin–orbit coupling, which narrows the ground state's gap by 0.05 eV.", "As the Fermi level rises through the gap, the defect's charge goes from +2 to +1, then 0. (+2/+1) lies 0.28 eV above the valence-band top and 0.89 eV below the conduction-band bottom. (+1/0) lies 0.42 eV above the valence-band top and 0.75 eV below the conduction-band bottom. No negative state was found to be stable in the gap (though the crossing (0/−2) lies only 0.18 eV inside the conduction band).", "Counting from the valence-band top, the study from r²SCAN+rVV10's energies, in the same gap, has (+2/+1) at 0.27 eV; (+1/0) at 0.41 eV.", "At a charge of 0, its nearest Te (at first 2.80 Å away) moves about 0.25 Å inwards. At a charge of +1, with one unpaired electron and 76% of the atoms' spin on three Te, its nearest Te (at first 2.80 Å away) moves about 0.45 Å outwards. At a charge of +2, its nearest Te (at first 2.80 Å away) moves about 0.85 Å outwards.", "That near the valence-band top, and at so high a charge, (+2/+1) may not lie in the gap at all, given the error of the correction for the cell's size.", "The charge +1 is stable by only 0.07 eV, which is within this method's error, so it may not be stable at all."]}, "run_times": {"this_property": ["Our DFT code, r²SCAN single point, 2 runs (10 atoms): 14 s (3×3×3 k-mesh) and 29 s (90 k-points) on 4 vCPUs (AMD EPYC).", "Our DFT code, r²SCAN single point with band energies (10 atoms, 60 k-points, bands at 78 k-points): 23 s on 16 vCPUs (AMD EPYC).", "Our DFT code, r²SCAN single point with band energies (10 atoms, 60 k-points, bands at 17 k-points): 37 s on 4 vCPUs (AMD EPYC).", "Our DFT code, HSE06 single point with band energies (10 atoms, 48 k-points, bands at 3 k-points): 2.4 min on 32 vCPUs (Intel Xeon).", "Our DFT code, r²SCAN single point with band energies (10 atoms, 48 k-points, bands at 4 k-points): 20 s on 4 vCPUs (AMD EPYC).", "Our DFT code, r²SCAN DFPT Γ-point phonons, permittivity and Born charges with their ground state (10 atoms, 60 k-points, 240-point k-mesh for the density and further k-points of its own for the field's response): 5.3 min on 16 vCPUs (Intel Xeon).", "pydefect, finite-size charge corrections, 14 runs: 2 to 3 s each on 4 vCPUs, summing to 33 s.", "Its runs, timed or not, include those on the perfect crystal, and the semilocal search for the defect's structures."]}}